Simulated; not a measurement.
{"property": "core-level binding energies and their shifts (XPS)", "surface": "α-cristobalite SiO₂(101) with 4.9 single silanols per nm²", "species": "What this step leaves on the surface.", "step": "First ligand exchange, on α-cristobalite SiO₂(101) with 4.9 single silanols per nm²: HfCp₂Cl₂ binds at O–H and loses Cl as HCl", "equation": "O–H* + HfCp₂Cl₂ → O–Hf(C₅H₅)₂Cl* + HCl", "notation": "A star marks what is bound to the surface. Cp is cyclopentadienyl.", "molecules": ["HfCp₂Cl₂, dichlorobis(cyclopentadienyl)hafnium", "HCl, hydrogen chloride"], "structure_from": "r²SCAN+rVV10 in our DFT code relaxed it, after a search with a learned potential. In that functional the step's energy is -0.51 eV, where a negative one is downhill. That doesn't show that the step occurs, and the product may have lower forms.", "series": ["Core levels after a step on several surfaces: HfCp₂Cl₂ binds at X–H and loses Cl as HCl, changing the surface", "Core levels after a step on α-cristobalite SiO₂(101) with 4.9 single silanols per nm²: M(C₅H₅)₂Cl₂ binds at O–H and loses Cl as HCl, changing the central atom M", "Core levels after a step on α-cristobalite SiO₂(101) with 4.9 single silanols per nm²: Hf(C₅H₅)₂L₂ binds at O–H and loses L as HL, changing the ligand L", "Core levels after a step on α-cristobalite SiO₂(101) with 4.9 single silanols per nm²: a precursor of Hf binds at O–H and loses Cl as HCl, changing the rest of the precursor"], "slab": "The slab was cut from the bulk crystal, with two sheets of tetrahedra. Its lowest layers are held at the bulk's places, and their cut bonds are capped with H. Its top was annealed with the learned potential PET-MAD-S 1.6, and r²SCAN+rVV10 then chose among several forms. Here its cell has 64 O, 32 Si, 25 H, Hf, 10 C and Cl in all, on 1.63 nm², which makes 0.61 of the added species per nm².", "definition": "A binding energy is the energy that takes one electron out of that atom's core shell, with the other electrons relaxed and the nuclei held, as in the main line of an X-ray photoelectron spectrum (XPS). It counts from the clean face's vacuum level, with the substrate's own lines held where they are on the clean face, as spectra are aligned in practice. A measured spectrum counts from the sample's Fermi level, and so lies several eV lower, so it's the distances between the lines here, the substrate's included, that compare with one. A shift is this line less the other, so that a positive one is a higher binding energy. Its initial-state part is the change in the depth of the shell's Kohn–Sham level without a hole, and its final-state part is the rest, which is negative where the hole is better screened. Satellites, multiplets and vibrations are left out.", "method": "Plane-wave PAW DFT in VASP 6.6.1, in r²SCAN, HSE06 and PBEsol, all on that one structure, with a cutoff of 450 eV, real-space projectors, Gaussian smearing of 0.05 eV, the Γ point, and the Coulomb kernel cut off across the vacuum. The PAW files are O, Si_GW, H, Hf_sv_GW, C and Cl_GW. Each energy is the difference of two self-consistent total energies, with and without the hole (ΔSCF). The hole is spherical and has no spin, and the rest of the core is frozen. The runs have no spin. The electron leaves the slab. Our own classical correction turns the thin slab, with a hole in every cell, into a thick solid with one hole. It treats the hole as a charge in a layered dielectric (after Komsa and Pasquarello, Phys. Rev. Lett. 110, 095505, 2013), whose permittivity is the slab's own answer to a field in r²SCAN. With a hole the bands' fillings are held, with few or no empty bands, so VASP's warnings of too few bands and of their order are expected. The energy is minimised until a step gains under 3 meV, or for at most 16 steps (twice, if those still gain over 30), in PBEsol from the ground state's orbitals, and then in each other functional from the last one's. That aims at the state which grows out of the ground state, though where the hole pulls an empty level down, electrons can drift into it. Charges are Bader's, from critic2, and count the hole's own. They're only a rough guide to a shift, since a hole makes its atom's basin swell, and the border between two atoms of one element moves easily. So a species' gain of Bader electrons overstates what the hole draws from the slab, most of all where its atom is bonded to the surface. A bond here is a distance within about 0.4 Å of the sum of two covalent radii.", "scale": "The calculation gives only differences, so each functional is made to match one measured line of each element, which no shift depends on: Hf 4f7/2 at 14.2 eV from the Fermi level in hafnium (as given by the X-Ray Data Booklet), with HSE06 made to match r²SCAN on HfCl4 gas instead; Cl 2p3/2 at 207.39 eV in HCl gas (as given by Beach, 1985); C 1s at 290.84 eV in CH4 gas (as given by Wang and Chong, 2025); O 1s at 539.9 eV in H2O gas (as given by Ozaki et al., 2016); Si 2p3/2 at 107.1 eV in SiH4 gas (our estimate from the 107.3 eV that Ozaki et al., 2016 give for Si 2p, which we take for the doublet's centre). ", "known_errors": "Our lab check was on OH, water and small molecules on oxides, half of them on TiO₂. r²SCAN missed 14 measured shifts between two lines of one element in one sample by 0.30 eV on average, or 11% of their mean size (HSE06 by 0.31 eV and PBEsol by 0.29 eV), and by 1.1 at most, and had the right sign in 14 of the 14 of 0.2 eV or more. It missed 4 distances between lines of unlike elements by 0.34 eV on average, or 0.16% (HSE06 by 0.26 eV and PBEsol by 0.53 eV), and by 0.5 at most. That met our own marks. It had no case like this one, with such a species on this sort of substrate, so these values' errors may be larger. A transition metal's own line in a compound is less sure: r²SCAN missed 6 measured shifts of Ti, Cr, Fe and Co between gases by 0.45 eV on average, or 18% (HSE06 by 0.30 eV). The scale of Hf is set in a metallic crystal, and carries over to other materials less well. On such scales r²SCAN's binding energies of gases were off from measurements by -0.1 to +0.1 eV for Sn, -1.2 to -0.3 eV for Ti, -1.1 to -0.3 eV for Cr, +0.3 to +0.4 eV for Fe and +0.2 to +0.9 eV for Co (at most 0.3%), and no other element was tested. A distance between such a line and another element's has that error too, and shifts between like compounds should be surer. On the molecules by which we chose the PAW files, r²SCAN's shifts differed on average from those of all-electron PySCF, whose whole core relaxes, by 0.04 eV for Hf (2%; 3 molecules; 0.25 eV in the final-state part alone), 0.09 eV for Cl (3%; 7 molecules; 0.03 eV in the final-state part alone), 0.05 eV for C (1%; 10 molecules; 0.03 eV in the final-state part alone), 0.03 eV for O (2%; 8 molecules; 0.05 eV in the final-state part alone) and 0.18 eV for Si (7%; 6 molecules; 0.11 eV in the final-state part alone). In tests on a few insulators and semiconductors, a line moved by 0.03 eV on average and 0.16 at most with the holes twice as far apart, at the same coverage (21 holes, in PBEsol); by 0.03 eV on average and 0.10 at most with a thicker slab (9 holes, in PBEsol); by 0.01 eV on average and 0.08 at most with a finer k-mesh (15 holes, in PBEsol); by 0.03 eV on average and 0.13 at most with a cutoff of 600 eV and exact projectors (9 holes, in r²SCAN). Between our thin slabs of one compound, the distance of the substrate's own lines from each other varies by up to about 0.4 eV (0.7 in SrTiO₃). No shift of a surface species from a free molecule was checked against measurements, and such a one also has the error of the face's vacuum level. The lines are for this coverage, and include the field of the species in the other cells. In three PBEsol tests outside metals, a quarter of the coverage moved a line by 0.14 to 0.37 eV, or 14 to 27% of the species' change to the vacuum level. A line also depends on its structure: bonds 0.02 Å shorter moved one molecule's Hf 4f by 0.22 eV.", "substrate": {"about": "Its own lines are of a hole on one atom near the clean slab's middle, which is only 4 Å under its outermost atoms, moved by their initial-state shifts to the mean of that element's atoms there.", "binding_energy_eV": {"Si 2p3/2": {"r²SCAN": 108.64, "HSE06": 108.69, "PBEsol": 108.4}, "O 1s": {"r²SCAN": 537.97, "HSE06": 537.95, "PBEsol": 537.94}}, "electronic_permittivity_in_the_slab's_middle_in_r²SCAN": 2.2, "change_of_the_vacuum_level_from_the_clean_face's_in_r²SCAN_eV": -0.82}, "lines": [{"line": "Hf 4f7/2", "atom": "Hf1", "which_is": "Hf in C10H10ClHf, bonded to Cl and 10 C, and to O of the surface", "atoms_like_it_with_itself": 1, "bond_lengths_ang": {"Cl": [2.47], "C": "2.47 to 2.53", "surface O": [1.96]}, "height_over_the_clean_face's_outermost_heavy_atom_ang": 1.8, "binding_energy_eV": {"r²SCAN": 22.35, "HSE06": 22.23, "PBEsol": 22.05}, "shifts": [{"from": "free HfCp2Cl2's Hf bonded to 2 Cl and 10 C", "eV": {"r²SCAN": 0.14, "HSE06": 0.15, "PBEsol": 0.1}, "initial-state_part_in_r²SCAN_eV": 0.64, "final-state_part_in_r²SCAN_eV": -0.5}], "in_r²SCAN": {"bader_charge_without_and_with_the_hole_e": [2.27, 2.2], "species'_gain_of_bader_electrons_with_the_hole": 0.2, "correction_for_the_hole's_images_already_included_eV": 2.25}}, {"line": "Cl 2p3/2", "atom": "Cl2", "which_is": "Cl in C10H10ClHf, bonded to Hf", "atoms_like_it_with_itself": 1, "bond_lengths_ang": {"Hf": [2.47]}, "hydrogen_bonds": ["accepted from O, 2.21 Å from the H", "accepted from O, 2.40 Å from the H"], "height_over_the_clean_face's_outermost_heavy_atom_ang": 2.1, "binding_energy_eV": {"r²SCAN": 204.82, "HSE06": 204.81, "PBEsol": 204.87}, "shifts": [{"from": "free HfCp2Cl2's Cl bonded to Hf", "eV": {"r²SCAN": 0.62, "HSE06": 0.64, "PBEsol": 0.59}, "initial-state_part_in_r²SCAN_eV": 1.18, "final-state_part_in_r²SCAN_eV": -0.56}], "in_r²SCAN": {"bader_charge_without_and_with_the_hole_e": [-0.68, 0.04], "species'_gain_of_bader_electrons_with_the_hole": 0.13, "correction_for_the_hole's_images_already_included_eV": 2.24}}, {"line": "C 1s", "atom": "C3", "which_is": "C in C10H10ClHf, bonded to H, 2 C and Hf", "atoms_like_it_with_itself": 10, "bond_lengths_ang": {"H": [1.08], "C": [1.42, 1.42], "Hf": [2.47]}, "height_over_the_clean_face's_outermost_heavy_atom_ang": 2.3, "binding_energy_eV": {"r²SCAN": 290.57, "HSE06": 290.65, "PBEsol": 290.62}, "shifts": [{"from": "free HfCp2Cl2's C bonded to H, 2 C and Hf", "eV": {"r²SCAN": 0.03, "HSE06": 0.04, "PBEsol": 0.0}, "initial-state_part_in_r²SCAN_eV": 0.59, "final-state_part_in_r²SCAN_eV": -0.56}], "in_r²SCAN": {"bader_charge_without_and_with_the_hole_e": [-0.22, -1.29], "species'_gain_of_bader_electrons_with_the_hole": 0.1, "range_of_the_like_atoms'_initial-state_shifts_from_this_one_eV": [-0.25, 0.11], "correction_for_the_hole's_images_already_included_eV": 2.28}}, {"line": "O 1s", "atom": "O4", "which_is": "surface O bonded to Si, and to Hf of the species", "atoms_like_it_with_itself": 1, "bond_lengths_ang": {"Si": [1.6], "species Hf": [1.96]}, "height_over_the_clean_face's_outermost_heavy_atom_ang": -0.2, "binding_energy_eV": {"r²SCAN": 536.71, "HSE06": 536.65, "PBEsol": 536.78}, "shifts": [{"from": "the substrate's own line", "eV": {"r²SCAN": -1.26, "HSE06": -1.3, "PBEsol": -1.16}, "initial-state_part_in_r²SCAN_eV": -0.44, "final-state_part_in_r²SCAN_eV": -0.82}], "in_r²SCAN": {"bader_charge_without_and_with_the_hole_e": [-1.46, -0.84], "correction_for_the_hole's_images_already_included_eV": 2.14}}], "agreement_of_the_functionals": {"shifts_whose_sign_they_agree_on": 2, "shifts_whose_sign_they_disagree_on": 0, "other_shifts_within_0.1_eV_of_zero_in_one_or_more": 2, "their_mean_span": "0.07 eV, or 14% of the shifts' mean size"}, "clean_face's_top_atoms'_binding_energies_in_r²SCAN_eV": ["O bonded to H and Si, 0.3 Å deep: 538.52", "O bonded to 2 Si, 1.3 Å deep: 538.13", "O bonded to 2 Si, 1.9 Å deep: 538.04", "O bonded to 2 Si, 2.9 Å deep: 537.98"], "structure": {"about": "In Å, with z along the outward normal. The atoms with lines are numbered, and the rest of the species and the slab's nearest atoms follow.", "cell_ang": [[12.857, 0.0, 0.0], [-2.052, 12.692, 0.0], [0.0, 0.0, 23.0]], "atoms": ["Hf1 0.00 0.00 0.00", "Cl2 1.69 1.78 0.24", "C3 -0.06 -2.42 0.49", "O4 0.08 -0.04 -1.96", "C -2.29 -0.16 1.00", "C -1.62 0.86 1.72", "C -1.39 1.93 0.83", "C -1.89 1.57 -0.44", "C -2.45 0.27 -0.34", "H -2.63 -1.11 1.39", "H -1.35 0.83 2.76", "H -0.88 2.85 1.06", "H -1.76 2.14 -1.34", "H -2.90 -0.30 -1.13", "C 0.17 -1.79 1.74", "C 1.10 -2.25 -0.30", "C 2.01 -1.46 0.43", "C 1.43 -1.18 1.70", "H -0.52 -1.76 2.58", "H -0.94 -2.99 0.21", "H 1.24 -2.61 -1.30", "H 2.98 -1.13 0.09", "H 1.89 -0.59 2.48", "Si 0.01 -0.47 -3.50", "H -3.77 2.97 -1.41", "H 3.17 0.86 -1.10", "O -3.99 -0.95 -3.12", "H 0.63 3.38 -1.20", "O -0.08 3.86 -1.65", "H 3.78 -1.96 -2.04", "O -3.68 3.51 -2.20", "O 3.70 0.42 -1.79", "O 0.88 -1.82 -3.71", "O -2.85 1.38 -3.64", "O -1.50 -0.82 -3.95", "O 0.60 0.67 -4.48", "O 3.90 -2.91 -2.15", "O -0.24 -4.16 -3.11", "Si 0.76 -3.38 -4.12", "Si -2.97 -0.17 -4.10", "Si -3.72 2.75 -3.65", "O 2.24 -4.01 -3.99", "O -5.37 -2.55 -1.66", "Si 0.18 4.46 -3.13", "Si -5.26 -1.95 -3.16", "Si 3.75 -3.56 -3.63", "O -1.88 -5.81 -1.75"]}, "run_times": ["the ground state of a slab in VASP, in PBEsol and then r²SCAN and then HSE06, with its answer to a field (133 atoms): 1,721 s on 16 vCPUs (AMD EPYC).", "a core hole of a slab in VASP, in PBEsol and then r²SCAN and then HSE06, 4 runs (133 atoms): 974 to 1,410 s each on 16 vCPUs (AMD EPYC, Intel Xeon)."]}